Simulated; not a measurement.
{"subject": "Diffusion of one Mn adatom on Ta(110) under 3% of biaxial compression", "series": ["Adatoms on Ta(110) under 3% of biaxial compression, in which the adatom changes", "Mn adatoms on Ta(110), under strain, in which the biaxial strain changes"], "substrate": "The cell has Ta₆₄ and one adatom, in 11.07 × 11.07 Å at 109°, and is 22.5 Å high. It was cut from the bcc crystal (a = 3.294 Å in r²SCAN+rVV10), with close-packed rows along x, and its lowest 32 atoms are held. The clean slab was relaxed in each semilocal method, also from one random shake, which found nothing lower by over 0.02 eV. No other reconstruction was tried, whatever the real face does.", "method": {"r²SCAN+rVV10": "Plane-wave PAW in the DFT code, with a cutoff of 510 eV (the middle of a smooth one), 3 × 3 k-points centred on Γ, Gaussian smearing of 0.15 eV extrapolated to zero, and a dipole correction. Spin is collinear, with a free moment. Each site and saddle is converged to 0.03 eV/Å on DFT's own forces, and each saddle's DFT curvature along its path is negative or nearly zero, unless a doubt says otherwise. Forces had an SCF tolerance of 1e-6 eV an atom, which is looser than the default. Each energy had the default, and the program's search for lower electronic states.", "PBEsol": "Converged in the same way at its own lattice constant (-0.4%), with a cutoff of 420 eV. Its points began at r²SCAN+rVV10's, and it had no search of its own for other sites or paths.", "RPBE": "Converged in the same way at its own lattice constant (+1.4%), with a cutoff of 420 eV. Its points began at r²SCAN+rVV10's, and it had no search of its own for other sites or paths.", "search": "The learned potential PET-OMat-S v1.0.0, corrected to this case's 20 r²SCAN+rVV10 points, proposed the structures. From 6 unlike places it found 1 site and traced 2 paths between sites, and 6 exchanges with one surface atom, of which DFT followed the lowest if it came within about 0.6 eV of the hops. Every energy here is DFT's, but which sites a saddle joins, and the stability of each point in other directions, rest on that corrected potential. An exchange that DFT didn't follow can still end far below the adatom's lowest site.", "left_out": "The energies have no zero-point or thermal part, and no spin–orbit coupling. The cell is neutral, and the surface has no defects but those named."}, "known_errors": ["No measurement on a strained, capped, alloyed or partly covered metal was compared. Against 87 measured barriers on flat faces, mostly of metals, r²SCAN+rVV10's median error is 26% (0.08 eV), more often too high than too low, which misses our mark of 20%. Between cases that share an adatom or a substrate and differ by over 0.1 eV, it has the right order in 169 of 186 pairs, with a mean error of 47% of the mean difference. The measurements have errors too, and those of different laboratories sometimes differ severalfold. On the 67 that all three have, the median errors are 25% in r²SCAN+rVV10, 26% in PBEsol and 19% in RPBE.", "Against 26 measured adsorption energies of metal atoms, nearly all on metals, r²SCAN+rVV10's median error is 26% (0.53 eV; always guessing the measured median gives 15%), and it binds too strongly in 21. That misses our mark of 10%.", "A harder search from other starts, begun on another potential, was made for 24 random cases of this sort. It changed none of 31 barriers by over 0.03 eV, and 2 more had a value in only one of the searches. Rearranged structures are only met by chance, and it met one over 0.1 eV below the usual search's lowest in 1 of those cases. In one its lowest site was 1.6 eV (20%) higher.", "In 15 random cases on flat metals, two more layers with a finer k-mesh and more vacuum changed barriers by a mean of 0.01 eV (2% of their mean size) and at most 0.03 eV, and adsorption energies by a mean of 0.04 eV (1% or less of their mean size) and at most 0.14 eV. In 1 case the larger cell gave no barrier. In one more the two cells' lowest sites were unlike structures, 2.8 eV apart.", "In 11 random cases on flat metals, a wider cell changed barriers by a mean of 0.01 eV (3% of their mean size) and at most 0.07 eV, and adsorption energies by a mean of 0.04 eV (1% of their mean size) and at most 0.11 eV. In one more the two cells' lowest sites were unlike structures, 1.1 eV apart."], "meanings": "An adsorption energy is from the clean slab and the free atom, and is negative where the atom binds. A barrier for hopping is the highest saddle on the lowest route that was found from the adatom's lowest site to a copy of it, less that site's energy. A structure counts as rearranged, and not as a site, if an atom of the slab has left its place, or if the adatom lies over 2 Å below where it would touch the slab from above (by covalent radii).", "energies_eV": {"barrier for hopping, in the easiest direction": {"r²SCAN+rVV10": 0.225, "PBEsol": 0.337, "RPBE": 0.274}, "adsorption energy": {"r²SCAN+rVV10": -3.481, "PBEsol": -3.805, "RPBE": -3.042}}, "agreement_between_methods": ["The barrier for hopping spans 0.112 eV among these 3 methods, or 40% of their mean size.", "The adsorption energy spans 0.763 eV among these 3 methods, or 22% of their mean size.", "They agree on the sign of each energy that more than one of them gives."], "rates_per_second": {"about": "At 25, 100, 250 and 400 °C, for crossing one copy of that saddle from the site that its barrier counts from, by transition-state theory with no tunnelling or recrossing. Every method takes r²SCAN+rVV10's prefactors, which treat the adatom alone, on a held slab, as a quantum harmonic oscillator. The prefactors haven't been checked against measurements, and an error of 0.1 eV in a barrier changes a rate 49-fold at 25 °C and 5.6-fold at 400 °C.", "hopping, in the easiest direction": {"prefactor": "2.4e12, 2.4e12, 2.4e12, 2.4e12 (from vibrations of 2.0, 3.2 and 4.9 THz at the site, and 2.5 and 5.1 THz across the saddle)", "r²SCAN+rVV10": "3.9e8, 2.2e9, 1.7e10, 5.0e10", "PBEsol": "4.9e6, 6.9e7, 1.4e9, 7.3e9", "RPBE": "5.7e7, 4.9e8, 5.6e9, 2.2e10", "fastest_over_slowest": "78, 33, 12, 6.9"}}, "routes_in_r²SCAN+rVV10": {"barrier for hopping, in the easiest direction": "Routes of this height span the whole plane. On the corrected potential one of them has 1 move, of 2.8 Å, and advances by (-2.8, 0.0) Å."}, "sites_and_saddles_in_r²SCAN+rVV10": {"lowest site": {"place": "a long bridge (the lattice's own site)", "nearest_neighbours_A": "2 Ta at 2.67, 2 Ta at 3.01", "height_over_the_clean_slab's_outermost_atom_A": 2.05, "most_displaced_atom_of_the_slab": "Ta, by 0.08 Å", "adatom's_Bader_charge_e": 0.05, "adatom's_Hirshfeld_moment_muB": 4.24, "cell's_moment_muB": 2.47, "change_in_the_work_function_eV": -0.52, "atoms_around_the_adatom_A": "Mn 0.00 0.00 0.00; Ta -0.96 -1.36 -2.08; Ta 0.96 1.36 -2.08; Ta 1.83 -1.29 -2.02; Ta -1.83 1.29 -2.02; Ta 0.00 0.00 -4.41; Ta 0.02 -3.92 -2.03; Ta 3.70 1.29 -2.03; Ta -3.71 -1.29 -2.03; Ta -0.02 3.92 -2.03"}, "saddle of the hop": {"energy_over_the_lowest_site_eV": 0.225, "place": "a short bridge", "nearest_neighbours_A": "2 Ta at 2.66", "height_over_the_clean_slab's_outermost_atom_A": 2.17, "most_displaced_atom_of_the_slab": "Ta, by 0.09 Å", "adatom's_Bader_charge_e": 0.12, "adatom's_Hirshfeld_moment_muB": 4.49, "cell's_moment_muB": 3.08, "change_in_the_work_function_eV": -0.59, "adatom's_rough_share_of_the_motion_along_the_path": 0.98, "atoms_around_the_adatom_A": "Mn 0.00 0.00 0.00; Ta 0.50 -1.35 -2.23; Ta -0.50 1.36 -2.23; Ta -2.26 -1.26 -2.10; Ta 2.27 1.26 -2.10; Ta -3.26 1.31 -2.14; Ta 3.27 -1.31 -2.14"}}, "clean_surface": {"work_function_eV": {"r²SCAN+rVV10": 5.13, "PBEsol": 4.97, "RPBE": 4.76}, "top_layer's_d_band_centre_from_the_Fermi_level_eV": {"r²SCAN+rVV10": {"Ta": 1.27}}}, "free_atom": {"moment_muB": {"r²SCAN+rVV10": 5.0, "PBEsol": 5.0, "RPBE": 5.0}}, "run_times": ["r²SCAN+rVV10 relaxation of a bulk metal in the DFT code (1 atoms): 12 s on 8 vCPUs (AMD EPYC).", "r²SCAN+rVV10 relaxation of a clean slab (64 atoms): 727 s on 16 vCPUs (AMD EPYC).", "search for sites and paths on the learned potential PET-OMat-S v1.0.0 (65 atoms): 71 s on 8 vCPUs (Intel Xeon).", "r²SCAN+rVV10 single points that steer the search in the DFT code, 5 runs (65 atoms): 16 to 31 s each on one H100.", "search for sites and paths on the learned potential PET-OMat-S v1.0.0, corrected to the DFT points so far, 4 runs (65 atoms): 109 to 367 s each on 8 vCPUs (AMD EPYC, Intel Xeon).", "r²SCAN+rVV10 points that settle a minimum, and its search for lower states, in the DFT code, 2 runs (65 atoms): 58 to 99 s each on one H100.", "r²SCAN+rVV10 points that settle a saddle, and its search for lower states, in the DFT code (65 atoms): 76 s on one H100.", "r²SCAN+rVV10 single point of a clean slab, with the search for lower states, in the DFT code (64 atoms): 1,093 s on 16 vCPUs (Intel Xeon).", "r²SCAN+rVV10 states of a free atom in the DFT code (1 atoms): 39 s on 8 vCPUs (AMD EPYC).", "r²SCAN+rVV10 single points for the adatom's vibrations in the DFT code, 2 runs (65 atoms): 55 to 56 s each on one H100.", "PBEsol relaxation of a bulk metal in the DFT code (1 atoms): 8 s on 8 vCPUs (AMD EPYC).", "PBEsol relaxation of a clean slab, 2 runs (64 atoms): 57 to 420 s each on 16 vCPUs (AMD EPYC, AMD EPYC 9755).", "PBEsol single point of a clean slab, with the search for lower states, in the DFT code (64 atoms): 898 s on 16 vCPUs (AMD EPYC 9755).", "PBEsol states of a free atom in the DFT code (1 atoms): 10 s on 8 vCPUs (AMD EPYC).", "PBEsol points that settle a saddle, and its search for lower states, in the DFT code (65 atoms): 63 s on one H100.", "PBEsol points that settle a minimum, and its search for lower states, in the DFT code (65 atoms): 44 s on one H100.", "RPBE relaxation of a bulk metal in the DFT code (1 atoms): 9 s on 8 vCPUs (AMD EPYC).", "RPBE relaxation of a clean slab, 2 runs (64 atoms): 37 to 647 s each on 16 vCPUs (AMD EPYC, Intel Xeon).", "RPBE single point of a clean slab, with the search for lower states, in the DFT code (64 atoms): 1,625 s on 16 vCPUs (Intel Xeon).", "RPBE states of a free atom in the DFT code (1 atoms): 13 s on 8 vCPUs (AMD EPYC).", "RPBE points that settle a saddle, and its search for lower states, in the DFT code (65 atoms): 49 s on one H100.", "RPBE points that settle a minimum, and its search for lower states, in the DFT code (65 atoms): 44 s on one H100."]}